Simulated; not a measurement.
{"material": "amorphous Si₃₈Zr₃₆La₂₆ oxide", "nominal_atomic_percent": {"La": 9.06, "O": 65.16, "Si": 13.24, "Zr": 12.54}, "how_its_cells_were_made": "The learned potential PET-MAD-S 1.6 cooled 6 melts of about 100 atoms (starting temperature 3800 to 4400 K) at 83 to 97 K/ps, with its pressure corrected to DFT's, to 45% of their starting temperature, and then to 300 K in a few ps. VASP, in r²SCAN+rVV10 without spin, then relaxed each glass's atoms and volume at 0 K. Springs kept the hot anions from pairing. So fast a quench leaves more disorder than a real glass has, and the composition may really crystallise or unmix.", "cell": "Number 1 of 6. One cell's values scatter about the glass's.", "atoms_in_the_cell": {"La": 10, "O": 67, "Si": 13, "Zr": 13}, "structure": {"method": "A learned potential's quench, last relaxed in r²SCAN+rVV10 by our DFT code.", "cubic_cell_side_angstrom": 11.22, "positions_angstrom": {"La": [[6.35, 4.97, 1.9], [8.8, 2.3, 8.8], [7.55, 8.01, 10.66], [3.6, 1.44, 1.97], [9.67, 6.95, 7.6], [7.84, 1.06, 1.01], [0.65, 6.71, 3.63], [9.47, 3.01, 4.9], [0.86, 1.44, 7.31], [0.96, 6.67, 10.4]], "O": [[0.52, 1.93, 4.73], [3.31, 5.41, 10.02], [0.78, 4.7, 8.98], [6.85, 3.01, 7.67], [5.43, 2.98, 2.82], [2.45, 8.81, 6.63], [8.91, 8.89, 9.01], [4.11, 10.26, 3.27], [5.03, 3.22, 9.32], [6.36, 4.84, 5.83], [6.9, 3.26, 0.11], [2.27, 2.68, 9.03], [8.76, 0.34, 10.35], [9.68, 11.1, 7.51], [3.55, 10.33, 8.53], [3.9, 5.91, 1.29], [3.36, 10.87, 11.17], [4.64, 8.28, 1.42], [0.45, 4.42, 4.15], [2.88, 3.11, 3.94], [6.91, 9.5, 4.21], [4.91, 8.35, 7.43], [7.54, 7.02, 4.68], [8.04, 5.7, 0.45], [9.4, 0.15, 4.94], [4.5, 5.46, 7.75], [6.49, 10.29, 0.46], [5.07, 7.73, 4.97], [4.21, 3.55, 0.5], [6.54, 0.31, 2.77], [9.81, 6.47, 10.04], [8.96, 8.87, 5.94], [4.68, 5.27, 3.97], [5.31, 1.32, 0.11], [6.04, 6.21, 9.76], [7.28, 6.96, 7.36], [4.43, 10.38, 5.93], [10.34, 0.75, 2.12], [7.8, 4.56, 3.67], [4.38, 1.13, 4.51], [0.39, 7.21, 6.11], [5.69, 0.8, 8.6], [8.27, 4.75, 9.05], [1.66, 4.54, 0.55], [1.98, 10.95, 4.97], [0.24, 8.71, 9.78], [2.78, 6.35, 5.57], [3.13, 7.32, 3.35], [9.76, 6.76, 3.13], [2.9, 8.13, 10.14], [10.75, 9.24, 3.69], [1.5, 0.03, 2.37], [4.41, 2.65, 6.81], [0.91, 10.72, 8.49], [1.77, 7.53, 1.33], [8.98, 5.18, 5.96], [5.53, 8.8, 9.81], [10.96, 1.67, 9.39], [7.72, 8.48, 1.94], [7.24, 10.61, 6.47], [10.04, 2.59, 6.94], [6.91, 2.14, 5.03], [0.31, 10.76, 11.21], [1.27, 1.92, 0.74], [9.91, 3.82, 10.81], [1.82, 3.62, 6.32], [2.2, 6.63, 8.06]], "Si": [[3.32, 7.41, 1.73], [5.44, 2.27, 7.99], [3.54, 10.92, 4.63], [1.48, 3.32, 4.73], [3.21, 4.83, 0.29], [0.49, 0.58, 1.2], [1.91, 7.27, 6.63], [4.03, 6.63, 4.53], [7.67, 5.43, 5.04], [8.99, 5.13, 10.49], [3.8, 9.5, 7.17], [5.42, 2.84, 10.84], [8.89, 10.5, 6.25]], "Zr": [[0.15, 11.11, 3.9], [0.68, 3.14, 10.33], [5.07, 10.73, 10.13], [10.21, 10.37, 9.41], [4.38, 7.15, 9.15], [8.85, 8.36, 3.63], [6.61, 8.39, 6.06], [5.98, 9.54, 2.29], [6.35, 0.34, 4.78], [6.49, 5.12, 7.97], [5.01, 3.32, 4.71], [1.95, 9.91, 9.99], [2.66, 4.4, 8.06]]}}, "density": {"method": "The volume that VASP's r²SCAN+rVV10 gave after the learned potential's quench.", "known_error": "It was 4% from the measured density (root mean square) in 45 oxide glasses and dense films.", "g_per_cm3": 4.72}, "thermal_conductivity": {"method": "Calculated by the harmonic theory of Allen and Feldman, in r²SCAN+rVV10 without spin, by our plane-wave PAW DFT code. That relaxed the cell's atoms again at its volume, to 0.003 eV/Å, and found its force constants by perturbation theory, at 500 eV and Γ. They were interpolated to 4×4×4 wavevectors, with the long-ranged forces of the Born charges. A mode's diffusivity sums its couplings to the others by the heat flux, and we gave that sum's delta function a Gaussian's standard deviation of 1.1 meV, which is four spacings of the lower half of the modes. The modes have Bose–Einstein statistics, and the structure is frozen at every temperature. Anharmonicity, the long free paths of sound waves, any electrons' heat and a film's interfaces are left out.", "known_error": "It usually reads low, and it failed its check on films. For about 55 bulk oxide glasses at room temperature, it gave a median 0.8 of the measured value, and 0.65 to 1.1 for eight in ten. About a quarter of those were measured as diffusivities, which we multiplied by our own heat capacities. For 19 oxide and nitride films the median was 0.8 too, but that range was 0.5 to 1.6, and it predicted the changes between one laboratory's films no better than assuming none. In–Zn and In–Ga–Zn oxides read 0.45 to 0.75, and no oxide of Hf or Zr could be checked. Other temperatures are nearly unchecked, and the cold values can be much lower still, as Si₃N₄'s was at 100 K.", "at_300_k_w_per_m_k": 0.712, "along_x_y_and_z_at_300_k_w_per_m_k": [0.679, 0.752, 0.707], "by_temperature_w_per_m_k": {"100 K": 0.366, "150 K": 0.502, "200 K": 0.597, "250 K": 0.664, "300 K": 0.712, "400 K": 0.774, "500 K": 0.81, "600 K": 0.832}}, "dielectric_response": {"method": "Perturbation theory in r²SCAN+rVV10 by our DFT code, on a shifted 2×2×2 mesh, with the ions' part from the harmonic modes at Γ. One soft mode can dominate that part in a cell.", "known_error": "These weren't themselves checked against measurements. In 356 oxide cells both constants were a median 2% above those of a method in VASP, whose static constant erred by about 25% against measured oxides. That one was 1.6 to 1.8 times too high for five of nine films with much La or Zr, and only 0.4 to 0.6 of the four highest measured constants, those of Nb₂O₅, SrTa₂O₆, LaLuO₃ and a bismuth borate.", "electronic_dielectric_constant": 3.65, "static_dielectric_constant": 14.6, "mean_born_charges_e": {"La": 4.12, "O": -2.19, "Si": 3.33, "Zr": 4.81}}, "run_times": ["r²SCAN+rVV10 relaxation, perturbation theory with a field and Allen–Feldman sums in our DFT code (103 atoms): 562 s on 16 vCPUs (AMD EPYC)."]}